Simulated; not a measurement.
{"title": "Ga(C₂H₅)₃(g) + H* → Ga(C₂H₅)₂* + C₂H₆(g), at a surface N atom on H-covered InN(000-1)", "sort": "exchange with a surface group", "process": "epitaxy on InN from the vapour, or its doping, pretreatment or contamination", "equation": "Ga(C₂H₅)₃(g) + H* → Ga(C₂H₅)₂* + C₂H₆(g)", "surface": "H-covered InN(000-1): the face that ends in N. Three top atoms in four bear H. The site is a surface N atom. In the equation, * marks a group on the surface.", "molecules": ["triethylgallium"], "series": [{"series": "exchange with a surface group, as the crystal changes (reaction: Ga(C₂H₅)₃(g) + H* → Ga(C₂H₅)₂* + C₂H₆(g); face: (000-1); cover of the other sites: H; at a surface N atom, with one top atom in four uncovered)", "what_changes": "the crystal", "here": "InN"}, {"series": "exchange with a surface group, as the reaction changes (crystal: InN; face: (000-1); cover of the other sites: H; at a surface N atom, with one top atom in four uncovered)", "what_changes": "the reaction", "here": "Ga(C₂H₅)₃(g) + H* → Ga(C₂H₅)₂* + C₂H₆(g)"}, {"series": "exchange with a surface group, as the face changes (reaction: Ga(C₂H₅)₃(g) + H* → Ga(C₂H₅)₂* + C₂H₆(g); crystal: InN; cover of the other sites: H)", "what_changes": "the face", "here": "(000-1), at a surface N atom, with one top atom in four uncovered"}], "method": {"slab": "The slab has 8 atomic layers, and was built at the bulk's r²SCAN+rVV10 lattice constants. Its lowest two layers are held, as is the underside's ending of H on three dangling bonds in four and NH₃ on the fourth. The top's reconstruction and cover were chosen, and weren't tested against others. For this record DFT relaxed all but the 45 held atoms of the slab's 126 (In₄₈N₅₁H₂₇), in a periodic cell of 12.25 by 12.25 Å at 120° (1.30 nm²) that is 30 Å high.", "dft": "Plane-wave PAW DFT in our DFT code, with a cutoff of 510 eV (around which the plane waves fade out), a 2×2 mesh of k-points shifted from Γ by 0.5 and 0.5 of a step, Gaussian smearing of 0.02 eV and a dipole correction. Each gas is one molecule in a box, at the same cutoff. Structures were converged on r²SCAN+rVV10's own forces, to 0.03 eV/Å unless a doubt says otherwise, by our optimiser, in which a learned potential only chooses the next point. Each energy is then a single point with a search for lower electronic states, magnetic ones included. The values in HSE06-D3(BJ), rev-vdW-DF2, RPBE and ωB97M-V are such single points on r²SCAN+rVV10's structures, and not those methods' own minima or saddles. RPBE has no dispersion term, so can put a state that dispersion binds, as it does a large adsorbed molecule, far too high.", "search": "Paths were searched with the potential PET-MAD (PET-MAD-S 1.6, learned from r²SCAN without spin), with D3(BJ) added. From 1 choice of reacting atoms it relaxed 112 poses with the bonds half made, tried to climb from 16 of them to saddles, and drove the bonds from 10 other starts, and found 26 paths, repeats included. 4 of the lowest paths were then tried in DFT. The record gives one that runs downhill from the gas if there is one, and otherwise the lowest, preferring those without side reactions. Each saddle has a negative curvature in DFT, and was followed down on both sides. A lower path, or another reaction altogether, may exist. Any barrier between the gas and the path's start wasn't searched for in DFT.", "zero_point_terms": "They are harmonic, from the vibrations of 19 atoms at and around the reacting bonds, with all the others held. Each is for r²SCAN+rVV10's own states, and needn't suit a method whose value is between others. None is given for a value whose free molecule isn't wholly among those atoms.", "warnings": "The optimiser's points go through the program's interface for dynamics, which can warn of a trajectory's energy whenever the search jumps to an unrelated structure. A real change of electronic state at a given structure shows against its single point, and is then listed as a doubt."}, "known_errors": ["This sort of step hasn't been checked against measurements. Where 17 of our saddles' energies from the gas were set against experiments, mostly for small molecules on silicon and metals, r²SCAN+rVV10 was off by 0.38 eV on average (70% of their mean size), and too low in 16. On the same structures the error was 0.30 eV (55%) in rev-vdW-DF2, 0.28 eV (51%) in RPBE.", "In 94 random steps of this kind, a second search with two to four times the tries found a path more than 0.1 eV lower, or one with no barrier, in 6, where barriers averaged 1.0 eV. Six slower ones hadn't ended, and neither search can find a mechanism that wasn't among its routes.", "On our structures, mostly of non-metals, VASP's single points repeated 133 of r²SCAN+rVV10's barriers to 0.008 eV on average (1% of their mean size), and 159 reaction energies to 0.012 eV (1%). A finer k-mesh moved such values by under 0.01 eV on average (under 1%), and by 0.17 eV at most.", "Energies are electronic ones, extrapolated to no smearing, with no zero-point, thermal or entropy terms and no spin–orbit coupling. They hold for this slab and coverage, and the slab's size wasn't varied for this case."], "reacting_bonds": {"site_and_mechanism": "the molecule's C atom bonds to the surface group's H atom, and the rest of the molecule stays on the surface", "bonds_to_form": ["C128–H125"], "bonds_to_break": ["Ga127–C128", "N6–H125"], "pairs_that_the_search_drew_together": ["Ga127–N6"]}, "outcome": "One saddle was found on the path.", "values": [{"quantity": "barrier", "definition": "The energy of the saddle less that of the path's start.", "eV": {"r²SCAN+rVV10": 1.42, "HSE06-D3(BJ)": 1.53, "rev-vdW-DF2": 1.29, "RPBE": 1.29, "ωB97M-V": 1.69}, "agreement": "The slab's 4 methods with dispersion span 0.40 eV, or 28% of r²SCAN+rVV10's value.", "zero_point_term_to_add_eV": {"r²SCAN+rVV10": -0.13}}, {"quantity": "saddle's energy from the gas", "definition": "The energy of the saddle less that of the reactants apart. It's negative where the saddle lies below the gas's level.", "eV": {"r²SCAN+rVV10": -0.57, "HSE06-D3(BJ)": -0.65, "rev-vdW-DF2": -0.35, "RPBE": 1.05, "ωB97M-V": -0.41}, "agreement": "The slab's 4 methods with dispersion agree on the sign, and span 0.30 eV, or 53% of r²SCAN+rVV10's value. RPBE, without dispersion, has the opposite sign to r²SCAN+rVV10."}, {"quantity": "reverse barrier", "definition": "The energy of the saddle less that of the path's end.", "eV": {"r²SCAN+rVV10": 0.69, "HSE06-D3(BJ)": 0.73, "rev-vdW-DF2": 0.75, "RPBE": 1.13, "ωB97M-V": 0.84}, "agreement": "The slab's 4 methods with dispersion span 0.15 eV, or 22% of r²SCAN+rVV10's value.", "zero_point_term_to_add_eV": {"r²SCAN+rVV10": -0.12}}, {"quantity": "adsorption energy", "definition": "The energy of the path's start less that of the reactants apart. It's negative where the gas binds, before it reacts. Only places near the reacting sites were searched.", "eV": {"r²SCAN+rVV10": -1.99, "HSE06-D3(BJ)": -2.18, "rev-vdW-DF2": -1.64, "RPBE": -0.24, "ωB97M-V": -2.1}, "agreement": "The slab's 4 methods with dispersion agree on the sign, and span 0.54 eV, or 27% of r²SCAN+rVV10's value. RPBE, without dispersion, has the same sign as r²SCAN+rVV10."}, {"quantity": "reaction energy", "definition": "The energy of the products apart less that of the reactants apart. It's negative where the step releases energy. The surface after was relaxed from this path's end, and may not be in its lowest form.", "eV": {"r²SCAN+rVV10": -0.95, "HSE06-D3(BJ)": -1.02, "rev-vdW-DF2": -0.84, "RPBE": -0.24, "ωB97M-V": -0.91}, "agreement": "The slab's 4 methods with dispersion agree on the sign, and span 0.18 eV, or 19% of r²SCAN+rVV10's value. RPBE, without dispersion, has the same sign as r²SCAN+rVV10."}, {"quantity": "reaction energy to the lowest product found", "definition": "The same equation's energy, to the lowest product of a separate search over sites and conformers, which a learned potential proposed and DFT relaxed. No path to that product was calculated. This case's series take this value. In it N6 is bonded to Ga127, In17, In20 and In16; Ga127 is bonded to N6, C135 and C142.", "eV": {"r²SCAN+rVV10": -1.16, "HSE06-D3(BJ)": -1.25, "rev-vdW-DF2": -1.03, "RPBE": -0.35, "ωB97M-V": -1.14}, "agreement": "The slab's 4 methods with dispersion agree on the sign, and span 0.22 eV, or 19% of r²SCAN+rVV10's value. RPBE, without dispersion, has the same sign as r²SCAN+rVV10."}, {"quantity": "reaction energy before anything leaves", "definition": "The energy of the path's end less that of the reactants apart.", "eV": {"r²SCAN+rVV10": -1.26, "HSE06-D3(BJ)": -1.38, "rev-vdW-DF2": -1.1, "RPBE": -0.08, "ωB97M-V": -1.25}, "agreement": "The slab's 4 methods with dispersion agree on the sign, and span 0.28 eV, or 22% of r²SCAN+rVV10's value. RPBE, without dispersion, has the same sign as r²SCAN+rVV10."}, {"quantity": "desorption energy of what leaves", "definition": "The energy of the products apart less that of the path's end. It includes the surface's relaxation afterwards, and no barrier to it was searched for.", "eV": {"r²SCAN+rVV10": 0.31, "HSE06-D3(BJ)": 0.36, "rev-vdW-DF2": 0.26, "RPBE": -0.16, "ωB97M-V": 0.34}, "agreement": "The slab's 4 methods with dispersion agree on the sign, and span 0.10 eV, or 32% of r²SCAN+rVV10's value. RPBE, without dispersion, has the opposite sign to r²SCAN+rVV10.", "zero_point_term_to_add_eV": {"r²SCAN+rVV10": -0.02}}], "rate_constants": {"about": "log₁₀ of rates in s⁻¹ over one saddle at one site, by harmonic transition-state theory. Each takes its method's energies, and r²SCAN+rVV10's quantum vibrations of the atoms that the zero-point terms cover, with those under 50 cm⁻¹ raised to that. The spread is that of the methods with dispersion. It isn't the whole error, since tunnelling, other paths, anharmonic motion and the other atoms' entropy are left out. None is given where a barrier is too low for the theory, or from a molecule that the method binds by under 3kT. They haven't been checked against measurements, and aren't rates of growth or etching.", "tables": [{"of": "From the path's start over the saddle. The molecule can desorb instead, so this doesn't rank gases by how readily they react.", "rates": [{"celsius": 400, "log10_per_second": {"r²SCAN+rVV10": 3.4, "HSE06-D3(BJ)": 2.6, "rev-vdW-DF2": 4.4, "RPBE": 4.4, "ωB97M-V": 1.4}, "spread_in_decades": 3.0}, {"celsius": 550, "log10_per_second": {"r²SCAN+rVV10": 5.3, "HSE06-D3(BJ)": 4.6, "rev-vdW-DF2": 6.0, "RPBE": 6.0, "ωB97M-V": 3.6}, "spread_in_decades": 2.4}, {"celsius": 700, "log10_per_second": {"r²SCAN+rVV10": 6.5, "HSE06-D3(BJ)": 5.9, "rev-vdW-DF2": 7.2, "RPBE": null, "ωB97M-V": 5.1}, "spread_in_decades": 2.1}]}, {"of": "Backwards from the path's end over the saddle. The molecule can desorb instead, so this doesn't rank gases by how readily they react.", "rates": [{"celsius": 400, "log10_per_second": {"r²SCAN+rVV10": 7.0, "HSE06-D3(BJ)": 6.6, "rev-vdW-DF2": 6.5, "RPBE": null, "ωB97M-V": 5.9}, "spread_in_decades": 1.1}, {"celsius": 550, "log10_per_second": {"r²SCAN+rVV10": 7.8, "HSE06-D3(BJ)": 7.5, "rev-vdW-DF2": 7.4, "RPBE": null, "ωB97M-V": 6.8}, "spread_in_decades": 1.0}, {"celsius": 700, "log10_per_second": {"r²SCAN+rVV10": 8.3, "HSE06-D3(BJ)": 8.1, "rev-vdW-DF2": null, "RPBE": null, "ωB97M-V": 7.5}}]}]}, "states": {"about": "All of these are r²SCAN+rVV10's, unless a key names another method. An atom's number is its place in the cell, and a bonded neighbour is any atom within about 1.3 times the sum of the covalent radii, which at a saddle can be a mere contact. Energies count from the surface before the step, with any arriving gas far away. An imaginary wavenumber is from DFT's curvature along a direction that the optimiser's model gave, so its size is a lower limit. Stiff vibrations are the harmonic ones above 1300 cm⁻¹, of the atoms around the reacting bonds alone. A slab's gap and edges are those of the whole thin slab at its k-points, surface states and underside included, so they aren't the material's own. Those points omit Γ, so they can overstate even the slab's gap, and serve only to compare states. Where a molecule has no bound empty level, its LUMO is a state of its box. The dipole is the whole cell's, and is positive where its positive end is on top.", "in_order": [{"state": "the surface before the step", "is": "a minimum", "lengths_Å": {"N6–H125": 1.02}, "stiff_vibrations_per_cm": [3434], "bonded_neighbours_Å": {"N6": "H125 1.02, In17 2.16, In16 2.17, In20 2.17", "H125": "N6 1.02"}, "bader_charges_e": {"N6": -1.41, "H125": 0.34}, "gap_eV": {"r²SCAN+rVV10": 1.37, "HSE06-D3(BJ)": 1.98}, "band_edges_from_the_vacuum_eV": {"r²SCAN+rVV10": {"highest_filled": -4.44, "lowest_empty": -3.08}, "HSE06-D3(BJ)": {"highest_filled": -4.82, "lowest_empty": -2.84}}, "dipole_e_Å": 0.2}, {"state": "the arriving gas", "is": "a molecule of GaC₆H₁₅", "lengths_Å": {"Ga127–C128": 1.97}, "bonded_neighbours_Å": {"Ga127": "C135 1.97, C128 1.97, C142 1.97", "C128": "H133 1.09, H134 1.10, C129 1.53, Ga127 1.97"}, "bader_charges_e": {"Ga127": 1.27, "C128": -0.36}, "homo_lumo_gap_eV": {"r²SCAN+rVV10": 4.66, "HSE06-D3(BJ)": 5.38}}, {"state": "the path's start", "is": "a minimum", "energy_eV": -1.99, "lengths_Å": {"C128–H125": 2.55, "Ga127–C128": 2.02, "N6–H125": 1.02, "Ga127–N6": 4.19}, "bonded_neighbours_Å": {"N6": "H125 1.02, In17 2.15, In20 2.15, In16 2.16", "H125": "N6 1.02", "Ga127": "C142 2.02, C135 2.02, C128 2.02, N10 2.05", "C128": "H134 1.10, H133 1.10, C129 1.53, Ga127 2.02"}, "bader_charges_e": {"N6": -1.42, "H125": 0.37, "Ga127": 1.36, "C128": -0.34, "sum over the atoms from the gas": -0.18}, "gap_eV": {"r²SCAN+rVV10": 1.34, "HSE06-D3(BJ)": 2.0}, "dipole_e_Å": -0.39, "other_bonds_since_the_reactants": "N10–Ga127 formed"}, {"state": "the saddle", "is": "a saddle", "energy_eV": -0.57, "lengths_Å": {"C128–H125": 1.34, "Ga127–C128": 2.43, "N6–H125": 1.41, "Ga127–N6": 3.62}, "angles_deg": {"Ga127–C128–H125": 79, "N6–H125–C128": 160}, "imaginary_wavenumber_per_cm": 1290, "bonded_neighbours_Å": {"N6": "In20 2.10, In17 2.11, In16 2.14", "H125": "C128 1.34", "Ga127": "N10 1.94, C135 1.99, C142 2.00, C128 2.43", "C128": "H133 1.10, H134 1.10, H125 1.34, C129 1.53, Ga127 2.43"}, "bader_charges_e": {"N6": -1.48, "H125": 0.34, "Ga127": 1.38, "C128": -0.33}, "gap_eV": {"r²SCAN+rVV10": 1.31, "HSE06-D3(BJ)": 1.95}, "dipole_e_Å": -0.03, "other_bonds_since_the_reactants": "N10–Ga127 formed"}, {"state": "the path's end", "is": "a minimum", "energy_eV": -1.26, "lengths_Å": {"C128–H125": 1.09, "Ga127–C128": 3.87, "N6–H125": 2.59, "Ga127–N6": 3.92}, "bonded_neighbours_Å": {"N6": "In20 2.07, In17 2.08, In16 2.11", "H125": "C128 1.09", "Ga127": "N10 1.87, C135 1.98, C142 1.98", "C128": "H134 1.09, H133 1.09, H125 1.09, C129 1.52"}, "bader_charges_e": {"N6": -1.49, "H125": 0.0, "Ga127": 1.35, "C128": 0.04}, "gap_eV": {"r²SCAN+rVV10": 1.26, "HSE06-D3(BJ)": 1.9}, "dipole_e_Å": 0.17, "other_bonds_since_the_reactants": "N10–Ga127 formed"}, {"state": "the surface after the step", "is": "a minimum", "lengths_Å": {"Ga127–N6": 3.93}, "stiff_vibrations_per_cm": [1443, 1448, 2982, 3023, 3049, 3064], "bonded_neighbours_Å": {"N6": "In20 2.08, In17 2.08, In16 2.11", "Ga127": "N10 1.87, C135 1.98, C142 1.98"}, "bader_charges_e": {"N6": -1.5, "Ga127": 1.35}, "gap_eV": {"r²SCAN+rVV10": 1.26, "HSE06-D3(BJ)": 1.89}, "band_edges_from_the_vacuum_eV": {"r²SCAN+rVV10": {"highest_filled": -4.32, "lowest_empty": -3.06}, "HSE06-D3(BJ)": {"highest_filled": -4.73, "lowest_empty": -2.83}}, "dipole_e_Å": 0.21, "other_bonds_since_the_reactants": "N10–Ga127 formed"}, {"state": "the leaving gas", "is": "a molecule of C₂H₆", "lengths_Å": {"C128–H125": 1.09}, "bonded_neighbours_Å": {"H125": "C128 1.09", "C128": "H125 1.09, H134 1.09, H133 1.09, C129 1.52"}, "bader_charges_e": {"H125": -0.02, "C128": 0.06}, "homo_lumo_gap_eV": {"r²SCAN+rVV10": 8.37, "HSE06-D3(BJ)": 8.77}}]}, "structures": {"about": "Positions in Å of the reacting groups and the atoms that hold them, with the vacuum along +z. The slab is periodic in its plane, so two bonded atoms may be printed a cell apart. The minima and saddles are r²SCAN+rVV10's.", "the path's start": "N6 4.09 3.52 17.61; N10 4.08 7.07 17.82; In16 5.08 1.69 17.02; In17 2.03 3.53 16.99; In20 5.08 5.35 17.05; H125 4.07 3.52 18.63; Ga127 4.12 7.05 19.87; C128 4.41 5.17 20.55; C129 3.14 4.36 20.81; H130 3.33 3.36 21.21; H131 2.49 4.87 21.52; H132 2.53 4.23 19.90; H133 5.12 4.60 19.94; H134 4.93 5.30 21.50; C135 2.38 7.77 20.60; C136 2.30 9.29 20.76; H137 1.35 9.65 21.18; H138 3.10 9.66 21.41; H139 2.43 9.82 19.80; H140 1.50 7.40 20.05; H141 2.28 7.32 21.60; C142 5.66 8.20 20.50; C143 5.70 8.26 22.03; H144 6.52 8.88 22.41; H145 4.77 8.66 22.45; H146 5.83 7.26 22.46; H147 6.60 7.76 20.15; H148 5.62 9.22 20.10", "the saddle": "N6 4.10 3.62 17.73; N10 4.09 7.00 17.75; In16 5.02 1.79 17.13; In17 2.11 3.54 17.02; In20 5.11 5.28 16.91; H125 4.11 4.22 19.00; Ga127 4.08 6.67 19.67; C128 4.12 4.34 20.34; C129 2.90 3.47 20.65; H130 2.89 3.10 21.68; H131 1.97 4.02 20.49; H132 2.89 2.59 19.99; H133 5.05 3.77 20.46; H134 4.18 5.10 21.13; C135 2.40 7.21 20.58; C136 2.47 8.70 20.95; H137 1.55 9.06 21.44; H138 3.29 8.90 21.64; H139 2.64 9.33 20.07; H140 1.51 7.02 19.97; H141 2.27 6.61 21.49; C142 5.76 7.30 20.54; C143 5.89 6.97 22.03; H144 6.75 7.47 22.49; H145 5.00 7.28 22.59; H146 6.02 5.90 22.19; H147 6.65 6.96 19.99; H148 5.75 8.40 20.41", "the path's end": "N6 4.09 3.57 17.74; N10 4.08 7.07 17.75; In16 5.02 1.79 17.12; In17 2.13 3.53 17.04; In20 5.08 5.24 17.00; H125 4.37 3.98 20.29; Ga127 4.10 7.01 19.62; C128 4.01 3.47 21.19; C129 2.84 2.57 20.83; H130 2.46 2.03 21.70; H131 2.01 3.16 20.42; H132 3.13 1.84 20.07; H133 4.84 2.90 21.60; H134 3.73 4.22 21.94; C135 2.42 7.14 20.66; C136 2.35 8.53 21.30; H137 1.45 8.66 21.91; H138 3.21 8.73 21.94; H139 2.34 9.33 20.54; H140 1.54 6.95 20.05; H141 2.42 6.37 21.44; C142 5.81 7.27 20.58; C143 5.87 6.63 21.97; H144 6.78 6.92 22.51; H145 5.02 6.92 22.58; H146 5.87 5.54 21.90; H147 6.64 6.95 19.95; H148 5.91 8.36 20.67"}, "run_times": ["relaxations with the learned potential PET-MAD and D3(BJ) (126 atoms): 24 s on 8 vCPUs (Intel Xeon).", "search for the step's paths with the learned potential PET-MAD and D3(BJ), 2 runs (148 atoms): 2,090 to 3,725 s each on 16 vCPUs (AMD EPYC, Intel Xeon).", "r²SCAN+rVV10 relaxation in our DFT code, with the learned potential PET-MAD choosing the steps, 16 runs (126 to 148 atoms): 75 to 292 s each on 16 vCPUs (AMD EPYC, Intel Xeon, Intel Xeon 6975P-C).", "r²SCAN+rVV10 single point in our DFT code, with a search for lower electronic states, 22 runs (126 to 148 atoms): 119 to 483 s each on 16 vCPUs (AMD EPYC, AMD EPYC 9755, Intel Xeon, Intel Xeon 6975P-C).", "r²SCAN+rVV10 relaxation of a molecule in our DFT code, with the learned potential PET-MAD choosing the steps, 3 runs (8 to 22 atoms): 23 to 70 s each on 8 vCPUs (AMD EPYC, Intel Xeon).", "r²SCAN+rVV10 single point of a molecule in our DFT code, with a search for lower electronic states, 3 runs (8 to 22 atoms): 15 to 33 s each on 8 vCPUs (AMD EPYC, AMD EPYC 9755).", "r²SCAN+rVV10 search for saddles and their ends in our DFT code, with the learned potential PET-MAD choosing the steps, 2 runs (148 atoms): 2,676 to 3,306 s each on 16 vCPUs (AMD EPYC, Intel Xeon).", "search for the lowest product with the learned potential PET-MAD and D3(BJ), 2 runs (148 atoms): 310 to 447 s each on 16 vCPUs (Intel Xeon).", "rev-vdW-DF2 single point in our DFT code, with a search for lower electronic states, 2 runs (126 to 140 atoms): 163 to 575 s each on 16 vCPUs (Intel Xeon).", "RPBE single point in our DFT code, with a search for lower electronic states, 2 runs (126 to 140 atoms): 85 to 89 s each on 16 vCPUs (AMD EPYC).", "HSE06-D3(BJ) single point in our DFT code, with a search for lower electronic states, 2 runs (126 to 140 atoms): 24 to 30 s each on one H100.", "ωB97M-V single point in our DFT code, with a search for lower electronic states, 2 runs (126 to 140 atoms): 78 to 81 s each on one H100.", "rev-vdW-DF2 single point of a molecule in our DFT code, with a search for lower electronic states, 3 runs (8 to 22 atoms): 21 to 34 s each on 8 vCPUs (AMD EPYC, AMD EPYC 9755).", "RPBE single point of a molecule in our DFT code, with a search for lower electronic states, 3 runs (8 to 22 atoms): 14 to 23 s each on 8 vCPUs (AMD EPYC, Intel Xeon).", "HSE06-D3(BJ) single point of a molecule in our DFT code, with a search for lower electronic states (22 atoms): 16 s on one H200.", "ωB97M-V single point of a molecule in our DFT code, with a search for lower electronic states (22 atoms): 17 s on one H200.", "HSE06-D3(BJ) single point of a molecule in our DFT code, with a search for lower electronic states, 2 runs (8 atoms): 20 to 29 s each on 8 vCPUs (AMD EPYC, AMD EPYC 9755).", "ωB97M-V single point of a molecule in our DFT code, with a search for lower electronic states, 2 runs (8 atoms): 63 to 70 s each on 8 vCPUs (AMD EPYC, AMD EPYC 9755).", "rev-vdW-DF2 single points on 4 structures in our DFT code, with a search for lower electronic states, 2 runs (148 atoms): 856 to 2,000 s each on 16 vCPUs (Intel Xeon, Intel Xeon 6975P-C).", "RPBE single points on 4 structures in our DFT code, with a search for lower electronic states, 2 runs (148 atoms): 386 to 576 s each on 16 vCPUs (AMD EPYC, Intel Xeon).", "HSE06-D3(BJ) single points on 4 structures in our DFT code, with a search for lower electronic states, 2 runs (148 atoms): 110 to 135 s each on one H100.", "ωB97M-V single points on 4 structures in our DFT code, with a search for lower electronic states, 2 runs (148 atoms): 316 to 337 s each on one H100.", "r²SCAN+rVV10 force constants by finite differences in our DFT code, 10 runs (126 to 148 atoms): 1,007 to 4,640 s each on 16 vCPUs (AMD EPYC, AMD EPYC 9755, Intel Xeon).", "r²SCAN+rVV10 force constants by finite differences in our DFT code, 4 runs (8 to 22 atoms): 102 to 732 s each on 8 vCPUs (AMD EPYC, AMD EPYC 9755)."]}